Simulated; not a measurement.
{"formula": "Ca3Pd6Bi5", "space_group": "Immm", "property": "plasma frequency and Fermi velocity", "method": {"name": "r²SCAN", "program": "The DFT code and BoltzTraP2 26.3.1", "known_error": "In our tests on 28 metals, its plasma frequencies missed the measured ones by 13% in the median and were mostly too high, most of all in the magnets Fe and FeSn, at 1.7 and 2.6 times the measured."}, "notes": ["BoltzTraP2 interpolated the bands from 2349 irreducible k-points. The sums over the Fermi surface are at 300 K, without spin–orbit coupling. The plasma frequency is Drude's, unscreened. All electrons are taken to have one mean free path λ, which isn't calculated. Correlations that make electrons heavier are left out."], "structure": {"cell": {"a": 4.783, "b": 10.232, "c": 13.065}, "sites": [["Ca", "2a", 0, 0, 0], ["Ca", "4i", 0, 0, 0.3042], ["Pd", "4h", 0, 0.1563, 0.5], ["Pd", "8l", 0, 0.2755, 0.1196], ["Bi", "2d", 0.5, 0, 0.5], ["Bi", "8l", 0, 0.3429, 0.3338]], "relaxed_in": "r²SCAN", "starting_structure": "a calculated one from the Alexandria database"}, "values": {"plasma_frequency_eV": 3.47, "rms_fermi_velocity_1e5_m_per_s": 5.04, "resistivity_times_mean_free_path_1e-16_ohm_m2": 21.9, "lowest_plasma_frequency_eV": 3.13, "highest_plasma_frequency_eV": 3.87, "resistivity_times_mean_free_path_along_best_axis_1e-16_ohm_m2": 17.3, "resistivity_times_mean_free_path_along_worst_axis_1e-16_ohm_m2": 26.7}, "ground_state": {"method": "r²SCAN", "program": "dft", "energy_above_hull_meV_per_atom": 26, "magnetic_order": "none"}, "notes_on_the_results": {"notes": ["The plasma frequency is 3.87 eV along a, 3.35 along b and 3.13 along c, with a root mean square of 3.47. On their own k-mesh, these sums have 0.41 states per eV and atom at the Fermi level.", "The resistivity times λ is 17.3 × 10⁻¹⁶ Ω m² along a, 24.0 along b and 26.7 along c, with a harmonic mean of 21.9."]}, "run_times": {"this_property": ["r²SCAN single point with band energies, 11 runs (14 atoms, 135 k-points): from 14 s (bands at 54 k-points) to 63 s (bands at 783 k-points) on 16 vCPUs (AMD EPYC), summing to 8.4 min.", "BoltzTraP2, band interpolation and Boltzmann transport, 5 runs (14 atoms, 7 bands): from 3 s (54 irreducible k-points) to 29 s (2,349 irreducible k-points) on 4 vCPUs (AMD EPYC), summing to 45 s.", "Together these used 2.3 vCPU-hours."]}}